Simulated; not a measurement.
{"formula": "ZrSeS", "space_group": "P3m1", "property": "relaxed structure and ground state", "method": {"name": "PBE", "program": "dft", "in_general": "The crystal is relaxed with density functional theory in a plane-wave PAW code, using PBE, a GGA functional, with spin. DFT starts from a learned potential's guess (PET-MAD or PET-OMat) where that lies near the starting structure, and from the starting structure too where the guess goes far. A few collinear magnetic orders are tried wherever a moment survives, and the relaxation keeps the starting symmetry unless such an order lowers it. All this is at 0 K, for perfectly ordered crystals, without zero-point energy, spin–orbit coupling, a Hubbard U or long-range dispersion forces.", "caveats": ["Real crystals have S and Se mixed at random. This is an ordered model, with S on one side of each layer and Se on the other."]}, "structure": {"cell": {"a": 3.741, "c": 6.88}, "sites": [["Zr", "1a", 0, 0, 0], ["Se", "1b", "1/3", "2/3", 0.2383], ["S", "1c", "2/3", "1/3", 0.7982]], "relaxed_in": "PBE", "starting_structure": "a calculated one from the Materials Project", "before_relaxation": {"space_group": "P3m1", "cell": {"a": 3.75, "c": 6.235}, "sites": [["Zr", "1a", 0, 0, 0], ["Se", "1b", "1/3", "2/3", 0.2591], ["S", "1c", "2/3", "1/3", 0.7784]]}}, "values": {"volume_Å3_per_atom": 27.79, "density_g_per_cm3": 4.03, "formation_energy_eV_per_atom": -1.465, "band_gap_eV": 0.67, "least_direct_gap_eV": 1.26, "magnetic_order": "none"}, "notes_on_the_results": {"notes": ["Relaxed ZrSeS: space group P3m1, 3 atoms in the primitive cell, 27.79 Å³ per atom, 4.03 g/cm³", "Neighbours: Zr has 3 S at 2.57 Å and 3 Se at 2.71 Å [ZrS₃Se₃ octahedron, angles 87 to 94°]. Se has 3 Zr at 2.71 Å. S has 3 Zr at 2.57 Å. The shortest Zr–Zr distance is 3.74 Å.", "The strongest bonds, judged by their lengths, form layers, and the shortest contact between those is Se–S at 4.42 Å.", "Formation energy: −1.465 eV per atom, from hcp Zr (space group P6_3/mmc), trigonal Se (space group P3_121) and orthorhombic S₈ (space group Fddd).", "Magnetism: no moments survive from a start with parallel spins.", "Band gap (PBE): 0.67 eV, indirect, from Γ to L. The least direct gap is 1.26 eV, at Γ."]}, "run_times": {"this_calculation": ["PBE single point, 2 runs (3 atoms): 4 s (144 k-points, spin-polarised) and 4 s (576 k-points) on 4 vCPUs (AMD EPYC).", "PBE relaxation, 3 runs (3 atoms): from 6 s (243 k-points, 4 steps) to 10 s (288 k-points, 9 steps) on 4 vCPUs (AMD EPYC), summing to 23 s.", "PBE single point with band energies, 2 runs (3 atoms, 375 k-points): 3 s (bands at 11 k-points) and 7 s (bands at 178 k-points) on 4 vCPUs (AMD EPYC).", "Together these used 2.7 vCPU-minutes."]}}